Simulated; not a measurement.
{"formula": "InBr", "space_group": "Cmcm", "property": "relaxed structure and ground state", "method": {"name": "BLYP", "program": "dft", "in_general": "The crystal is relaxed with density functional theory in a plane-wave PAW code, using BLYP, a GGA functional, with spin. DFT starts from a learned potential's guess (PET-MAD or PET-OMat) where that lies near the starting structure, and from the starting structure too where the guess goes far. A few collinear magnetic orders are tried wherever a moment survives, and the relaxation keeps the starting symmetry unless such an order lowers it. All this is at 0 K, for perfectly ordered crystals, without zero-point energy, spin–orbit coupling, a Hubbard U or long-range dispersion forces."}, "caution": "Some of these results are doubtful; see the notes after them.", "structure": {"cell": {"a": 4.855, "b": 23.321, "c": 4.857}, "sites": [["In", "4c", 0, 0.178, 0.25], ["Br", "4c", 0, 0.3101, 0.25]], "relaxed_in": "BLYP", "starting_structure": "a measured one from the Crystallography Open Database", "before_relaxation": {"space_group": "Cmcm", "cell": {"a": 4.46, "b": 12.39, "c": 4.73}, "sites": [["In", "4c", 0, 0.114, 0.25], ["Br", "4c", 0, 0.34, 0.25]]}}, "values": {"volume_Å3_per_atom": 68.74, "density_g_per_cm3": 2.35, "formation_energy_eV_per_atom": -0.867, "band_gap_eV": 2.62, "least_direct_gap_eV": 2.62, "magnetic_order": "none"}, "measured": ["The calculation began from the structure of COD 9008982 (Wyckoff, Crystal Structures, volume 1, 1963)."], "notes_on_the_results": {"notes": ["Relaxed InBr: space group Cmcm, 4 atoms in the primitive cell, 68.74 Å³ per atom, 2.35 g/cm³", "Neighbours: In has 5 Br (1 at 3.08 and 4 at 3.45 Å). Br has 5 In (1 at 3.08 and 4 at 3.45 Å).", "The strongest bonds, judged by their lengths, form layers.", "DFT ends in this structure from a learned potential's guess, which lay near the starting structure.", "Formation energy: −0.867 eV per atom, from tetragonal In (space group I4/mmm) and solid Br₂ (space group Cmce).", "Magnetism: no moments survive from a start with parallel spins.", "Band gap (BLYP): 2.62 eV, direct, at a point near k = (0, 1, 0.48). The valence bands are as high at the zone-boundary point k = (0.5, 0.5, 0), to within 0.01 eV. Here k is in the reciprocal axes of the conventional cell."], "on_the_method": {"caveats": ["Its layers, chains or molecules are all but unbound in this functional, so its volume probably depends on where the relaxation stopped."]}}, "run_times": {"this_calculation": ["BLYP single point (4 atoms, 64 k-points, spin-polarised): 3 s on 4 vCPUs (AMD EPYC).", "BLYP relaxation, unconverged (4 atoms, 64 k-points, 30 steps): 66 s on 4 vCPUs (Intel Xeon).", "BLYP relaxation, 2 runs (4 atoms): 5 s (30 k-points, 4 steps) and 66 s (160 k-points, 12 steps) on 4 vCPUs.", "BLYP single point with band energies, 3 runs (4 atoms, 30 k-points): from 3 s (bands at 45 k-points) to 9 s (bands at 84 k-points) on 4 vCPUs, summing to 15 s.", "Together these used 10 vCPU-minutes."]}}